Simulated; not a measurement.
{"formula": "(C4H4N2)(C2I2F4)", "space_group": "P-1", "property": "band gap", "method": {"name": "HSE06, without phonons or spin–orbit coupling, but for the values that name the coupling", "program": "dft", "known_error": "In our tests on crystals of molecules or rare-gas atoms, HSE06's gap was 2 to 4.6 eV narrower than our G₀W₀'s and 3.8 narrower than one measured band gap, though 0.3 above one edge of absorption."}, "notes": ["The change that spin–orbit coupling makes to the gap is from HSE06 made self-consistent with it.", "Coordinates of k are in the reciprocal axes of the conventional cell."], "values": {"band_gap_eV": 4.46, "gap_type": "indirect", "valence_top_at": "zone-boundary point k = (0.5, 0, −0.5)", "conduction_bottom_at": "zone-boundary point k = (0.5, −0.5, 0)", "least_direct_gap_eV": 4.58, "least_direct_gap_at": "zone-boundary point k = (0.5, 0, −0.5)", "band_gap_with_spin_orbit_eV": 4.3, "least_direct_gap_with_spin_orbit_eV": 4.4}, "structure": {"cell": {"a": 6.19, "b": 6.251, "c": 7.39, "alpha": 106.9, "beta": 109.63, "gamma": 93.26}, "sites": [["C", "2i", 0.0092, 0.3819, 0.0105], ["C", "2i", 0.3628, 0.0764, 0.601], ["C", "2i", 0.4315, 0.1963, 0.4924], ["H", "2i", 0.2508, 0.1399, 0.6829], ["H", "2i", 0.3723, 0.355, 0.4863], ["N", "2i", 0.431, 0.8797, 0.6084], ["I", "2i", 0.2016, 0.7057, 0.8282], ["F", "2i", 0.0598, 0.7732, 0.1774], ["F", "2i", 0.2339, 0.3751, 0.1101]], "relaxed_in": "r²SCAN+rVV10", "starting_structure": "a measured one from the Crystallography Open Database"}, "ground_state": {"method": "r²SCAN+rVV10", "program": "dft", "energy_above_hull_meV_per_atom": 342, "band_gap_eV": 3.42, "band_gap_with_spin_orbit_eV": 3.32, "magnetic_order": "none"}, "notes_on_the_results": {"notes": ["The remaining notes are on the crystal's structure and ground state.", "Its volume ends 7% smaller than in the measured structure from which it began. The calculation leaves out thermal and zero-point expansion."]}, "run_times": {"this_property": ["HSE06 single point with band energies, 2 runs (18 atoms): 11 s (18 k-points, bands at 2 k-points) and 17 s (3×3×3 k-mesh, bands at 13 k-points) on 16 vCPUs (AMD EPYC).", "HSE06+SOC single point with band energies (18 atoms, 18 k-points, bands at 2 k-points): 62 s on 16 vCPUs (AMD EPYC).", "Together these used 24 vCPU-minutes."]}}